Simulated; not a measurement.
{"formula": "USe2O7", "space_group": "P-1", "property": "orbital make-up of the electronic states", "method": {"name": "r²SCAN+rVV10, with Löwdin's projections of the states", "program": "our DFT code", "known_error": "In our tests on 61 crystals, our DFT code and VASP agreed within 0.05 eV on a centre and 1 point on a share nine times in ten, but another choice of orbitals often changes a share by 10 to 60% of itself, and typically moves a centre by 0.1 eV, or by 0.3 for an early metal's d and 0.7 for a metal's p."}, "notes": ["Our DFT code projects the states on free atoms' orbitals, made orthogonal by Löwdin's method, and our own script averages over energy, so counts and shares are approximate.", "A shell's centre is the mean energy of the middle 80% of its filled states, over all its element's atoms, and its marks are the means around their 10% and 90% points. Its count includes its share of the bonds, so a formally empty shell has one too.", "What a shell has below the lowest energy that is counted, as in the 2s bands of N, O and F, is left out, so its count can be short.", "Energies are from the valence-band top, and states are counted down to −12 eV. A shell may have gaps between its marks, so its centre is a mean and needn't be a level. Weight in a distant band can pull a mark far out, and the centre too.", "In reality the 5f states of U are much changed by spin–orbit coupling and by correlation, which are left out, so their figures are only a rough guide.", "The shares of the highest filled and the lowest empty state are means over any states that are degenerate with them. Those within 0.3 eV can differ, since a flatter band nearby can outweigh that state.", "The rest of the states lies in shells that aren't named, such as most elements' outer s, or in no orbital, as between the atoms. Most metals' empty p shells aren't projected on, so their neighbours' counts and shares take in part of that weight.", "The d shell of U is wide enough to take in part of the neighbours' states, so its weight in the filled states can be too high.", "These states are calculated without spin–orbit coupling, which would split Se 4p.", "The remaining notes are on the crystal's structure and ground state.", "Where empty 5f levels set the gap, that in r²SCAN+rVV10 can be far narrower than a hybrid functional's, and we haven't tested it against measurement.", "With spin–orbit coupling a gap in r²SCAN+rVV10 is usually too narrow, so it needn't be nearer the real one than the gap without."], "caution": "The crystal's structure or ground state is in some doubt; see the notes after the results.", "values": {"filled_shells": {"U 6d": {"electrons_per_atom": 1.7, "centre_eV": -3.36, "lower_mark_eV": -5.9, "upper_mark_eV": -1.9}, "U 5f": {"electrons_per_atom": 2.6, "centre_eV": -1.68, "lower_mark_eV": -3.8, "upper_mark_eV": -0.3}, "Se 4p": {"electrons_per_atom": 2.1, "centre_eV": -4.78, "lower_mark_eV": -7.1, "upper_mark_eV": -1.5}, "O 2p": {"electrons_per_atom": 4.6, "centre_eV": -2.59, "lower_mark_eV": -6.0, "upper_mark_eV": -0.8}}, "shares_within_0.3_eV_of_the_valence_band_top_percent": {"O 2p": 66, "U 5f": 17, "Se 4p": 7, "the rest": 10}, "shares_within_0.3_eV_of_the_conduction_band_bottom_percent": {"U 5f": 94, "O 2p": 3, "Se 4p": 1, "U 6d": 1, "the rest": 1}, "shares_of_the_highest_filled_state_percent": {"O 2p": 69, "U 5f": 15, "Se 4p": 6, "the rest": 9}, "shares_of_the_lowest_empty_state_percent": {"U 5f": 97, "Se 4p": 1, "O 2p": 1, "the rest": 1}}, "structure": {"cell": {"a": 6.691, "b": 9.386, "c": 11.333, "alpha": 109.56, "beta": 92.92, "gamma": 94.12}, "sites": [["U", "2i", 0.0735, 0.4541, 0.2621], ["U", "2i", 0.3702, 0.8482, 0.26], ["Se", "2i", 0.0109, 0.133, 0.3829], ["Se", "2i", 0.1565, 0.2484, 0.8491], ["Se", "2i", 0.432, 0.5406, 0.8459], ["Se", "2i", 0.4636, 0.2673, 0.3859], ["O", "2i", 0.0182, 0.3488, 0.0993], ["O", "2i", 0.0419, 0.6858, 0.2098], ["O", "2i", 0.0674, 0.7495, 0.6875], ["O", "2i", 0.0977, 0.9959, 0.2626], ["O", "2i", 0.1338, 0.5651, 0.4225], ["O", "2i", 0.2472, 0.232, 0.4652], ["O", "2i", 0.2647, 0.5061, 0.7229], ["O", "2i", 0.286, 0.1803, 0.723], ["O", "2i", 0.3061, 0.4289, 0.9286], ["O", "2i", 0.3438, 0.8719, 0.4205], ["O", "2i", 0.3471, 0.3104, 0.2676], ["O", "2i", 0.3923, 0.8169, 0.0978], ["O", "2i", 0.39, 0.5772, 0.2181], ["O", "2i", 0.4749, 0.9066, 0.6884]], "relaxed_in": "r²SCAN+rVV10", "starting_structure": "a calculated one from the Materials Project"}, "ground_state": {"method": "r²SCAN+rVV10", "program": "our DFT code", "energy_above_hull_meV_per_atom": 2, "magnetic_order": "none"}, "notes_on_the_results": {"notes": ["The remaining notes are on the crystal's structure and ground state.", "The ground state's band edges weren't searched for again with spin–orbit coupling, so its gap with that may be too wide."]}, "run_times": {"this_property": ["Our DFT code, r²SCAN+rVV10 single point with density of states (40 atoms, 36 k-points, 378-point k-mesh for the density of states): 4.9 min on 16 vCPUs (AMD EPYC)."]}}